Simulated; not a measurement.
{"formula": "La4Bi2S9", "space_group": "Pnma", "property": "point defect", "of": {"defect": "N on S's site", "site": ["S", "4c", 0.4396, 0.25, 0.2115]}, "method": {"name": "HSE06 supercell at one k-point, with the atoms held where r²SCAN+rVV10 left them after a search in PBEsol, and corrected for its size", "program": "VASP 6.6.1, with our DFT code for the band gap and the permittivities, and pydefect 0.10.1 for the correction"}, "notes": ["Only the nearest neighbours are listed, so longer bonds may be left out."], "caution": "Some of these results are doubtful; see the notes after them.", "values": {"host_band_gap_eV": 1.71, "stable_charges": [1, -1], "transition_levels": [{"charges": "+1/-1", "above_valence_band_eV": 0.72, "below_conduction_band_eV": 0.98}]}, "structure": {"cell": {"a": 28.467, "b": 4.025, "c": 12.907}, "sites": [["La", "4c", 0.0509, 0.25, 0.2444], ["La", "4c", 0.1866, 0.25, 0.1124], ["La", "4c", 0.3075, 0.25, 0.9319], ["La", "4c", 0.3206, 0.25, 0.2674], ["Bi", "4c", 0.0606, 0.25, 0.5742], ["Bi", "4c", 0.4344, 0.25, 0.4445], ["S", "4c", 0.1341, 0.25, 0.9013], ["S", "4c", 0.1453, 0.25, 0.322], ["S", "4c", 0.1574, 0.25, 0.598], ["S", "4c", 0.2558, 0.25, 0.7358], ["S", "4c", 0.2687, 0.25, 0.469], ["S", "4c", 0.3881, 0.25, 0.6286], ["S", "4c", 0.4396, 0.25, 0.2115], ["S", "4c", 0.4602, 0.25, 0.9049], ["S", "4c", 0.4987, 0.25, 0.6119]], "relaxed_in": "r²SCAN+rVV10", "starting_structure": "a calculated one from the Materials Project"}, "ground_state": {"method": "r²SCAN+rVV10", "program": "our DFT code", "energy_above_hull_meV_per_atom": 13, "magnetic_order": "none"}, "notes_on_the_results": {"notes": ["Charges from +1 to −1 were calculated, in a supercell of 180 atoms whose images lie 12.1 Å apart. There, at one mean-value k-point, away from Γ, VASP relaxed twelve defect structures with PBEsol, and then, with r²SCAN+rVV10, the best at each charge that the defect held. A relaxation stops, often at its first step in the second functional, once it is predicted to gain under 4 meV more in the first or 8 meV in the second, and that gain is counted. One that runs out of steps may have up to 50 meV left. The size correction (after Kumagai and Oba) uses a static permittivity of 23 to 30 by axis. Of three sites it is on the one that is lowest at a charge of −1, by 0.06 and 0.46 eV in PBEsol. Its other charges were started only there, and on another site its levels may differ. Of the nine sites that S has, only three were calculated.", "VASP then ran HSE06 on three of the defect's structures and on the perfect cell, with the atoms held. Those are the states that were stable in r²SCAN or might become so, and the hybrid hasn't tested any other charge. The valence-band top is the perfect cell's highest level, moved by r²SCAN's step from its k-point to the true top, and the gap of 1.7 eV is HSE06's by our DFT code. These values leave out spin–orbit coupling, which narrows the ground state's gap by 0.03 eV.", "As the Fermi level rises through the gap, the defect's charge goes from +1 to −1. (+1/−1) lies 0.72 eV above the valence-band top and 0.98 eV below the conduction-band bottom. It takes more than one electron at once (negative U), and there the charge 0 lies 0.67 eV higher.", "Counting from the valence-band top, the study from r²SCAN+rVV10's energies, in the same gap, has (+1/−1) at 0.58 eV.", "At a charge of −1, it has 3 Bi at 2.30 to 2.38 Å and 1 La at 2.82 Å, where S had 3 Bi at 2.68 to 3.01 Å and 2 La at 3.22 to 3.46 Å (of which 1 La is now 4.01 Å away), and lies 0.4 Å off the site. At a charge of +1, it has 1 S at 1.74 Å, 2 Bi at 2.28 to 2.59 Å and 1 La at 2.65 Å, where S had 3 Bi at 2.68 to 3.01 Å and 2 La at 3.22 to 3.46 Å (of which 1 La is now 4.35 Å away and 1 Bi is now 3.97 Å away), and lies 1.2 Å off the site.", "Much of the conduction-band bottom lies on La, whose 4f levels r²SCAN+rVV10 misplaces, so the defect's levels are less sure than usual. Not every starting structure settled in the search for a distortion that traps a hole at a charge of −1, so a lower state at a charge of 0 may have been missed.", "The remaining notes are on the crystal's structure and ground state.", "Spin–orbit coupling narrows the gap in r²SCAN+rVV10 little, if at all. In our tests on such compounds of Pb, Bi or Po, that gap was typically 20 to 30% narrower than HSE06's, which may itself be too wide."], "on_the_method": {"known_error": "Only two deep acceptors' levels were checked, which were 0.06 and 0.13 eV deeper than measured."}}, "run_times": {"this_property": ["Our DFT code, r²SCAN single point, 2 runs (60 atoms): 23 s (10 k-points) and 47 s (28 k-points) on 16 vCPUs (AMD EPYC).", "Our DFT code, r²SCAN single point with band energies, 2 runs (60 atoms, 10 k-points): 35 s (bands at 9 k-points) and 99 s (bands at 40 k-points) on 16 vCPUs (AMD EPYC).", "Our DFT code, HSE06 single point (60 atoms, 6 k-points): 12 min on 32 vCPUs (AMD EPYC).", "Our DFT code, r²SCAN single point with band energies (60 atoms, 21 k-points, bands at 4 k-points): 21 s on 16 vCPUs (AMD EPYC).", "Our DFT code, r²SCAN DFPT Γ-point phonons, permittivity and Born charges with their ground state (60 atoms, 16 k-points, further k-points of its own for the field's response): 15 min on 16 vCPUs (AMD EPYC).", "pydefect, finite-size charge corrections, 24 runs: 2 to 22 s each on 4 vCPUs, summing to 2.3 min.", "Its runs, timed or not, include those on the perfect crystal, and the semilocal search for the defect's structures."]}}